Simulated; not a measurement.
{"formula": "Sr2Ir3InSn4", "space_group": "P-4m2", "property": "Mössbauer parameters", "of": {"nucleus": "193Ir"}, "method": {"name": "r²SCAN", "program": "dft", "known_error": "These runs use's own PAW data, which differ from the ground state's."}, "notes": ["Spin–orbit coupling is left out, which can move the gradients at and beside Ir, In and Sn. In our tests it moved some heavy elements' by next to nothing, and Bi's in Bi₂Se₃ by over half."], "structure": {"cell": {"a": 4.542, "c": 11.366}, "sites": [["Sr", "2g", 0, 0.5, 0.258], ["Ir", "1a", 0, 0, 0], ["Ir", "2g", 0, 0.5, 0.6229], ["In", "1b", 0.5, 0.5, 0], ["Sn", "1c", 0.5, 0.5, 0.5], ["Sn", "1d", 0, 0, 0.5], ["Sn", "2g", 0, 0.5, 0.8536]], "relaxed_in": "r²SCAN", "starting_structure": "a calculated one from the Alexandria database"}, "values": {"sites": {"Ir1": {"isomer_shift_mm_per_s": -0.96, "quadrupole_splitting_mm_per_s": -0.55, "Vzz_1e21_V_per_m2": -3.57, "asymmetry": 0, "Vzz_axis": "along c"}, "Ir2": {"isomer_shift_mm_per_s": 0.24, "quadrupole_splitting_mm_per_s": -1.14, "Vzz_1e21_V_per_m2": -6.83, "asymmetry": 0.71, "Vzz_axis": "along c (towards a neighbouring Sn)"}}, "mean_isomer_shift_mm_per_s": -0.16}, "ground_state": {"method": "r²SCAN", "program": "dft", "energy_above_hull_meV_per_atom": 95, "magnetic_order": "none"}, "notes_on_the_results": {"notes": ["The parameters are for atoms at rest. Velocities are for the γ ray of 73 keV. The splitting has the sign of eQVzz, for the ground level's tabulated quadrupole moment Q of +751 mb (Stone, IAEA, INDC(NDS)-0833, 2021). A site's number counts its element's sites in the structure's order.", "By Löwdin's projections in the DFT code, Ir1's d orbitals hold 8.24 electrons, and dxy + dx²−y² − (dxz + dyz)/2 − dz² is +0.05, with z along the axis of Vzz; Ir2's d orbitals hold 8.28 electrons, and dxy + dx²−y² − (dxz + dyz)/2 − dz² is −0.01, with z along the axis of Vzz. These counts move charge from anions to cations, so they compare only between sites with like neighbours, and to about 0.03 electron. A positive imbalance makes Vzz more positive, but uneven p orbitals, which aren't counted, often outweigh it.", "The isomer shift is against Ir metal, from the density at the nucleus by a straight line that is fitted to the measured shifts of 7 sites. So few sites make the known error itself unsure, and five of them are complex ions, which we calculated in salts of our own choice."]}, "run_times": {"this_property": ["r²SCAN single point with electric field gradients (10 atoms, 1,620 k-points): 2.7 min on 4 vCPUs (Intel Xeon).", "r²SCAN single point with electric field gradients on a coarser k-mesh as a check (10 atoms, 784 k-points): 35 s on 4 vCPUs (Intel Xeon).", "r²SCAN single point (10 atoms, 384 k-points): 89 s on 4 vCPUs (Intel Xeon).", "Together these used 19 vCPU-minutes."]}}